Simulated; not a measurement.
{"formula": "Y2Ni2Sn", "space_group": "P4/mbm", "property": "orbital make-up of the electronic states", "method": {"name": "r²SCAN, with Löwdin's projections of the states", "program": "our DFT code", "known_error": "In our tests on 61 crystals, our DFT code and VASP agreed within 0.05 eV on a centre and 1 point on a share nine times in ten, but another choice of orbitals often changes a share by 10 to 60% of itself, and typically moves a centre by 0.1 eV, or by 0.3 for an early metal's d and 0.7 for a metal's p."}, "notes": ["Our DFT code projects the states on free atoms' orbitals, made orthogonal by Löwdin's method, and our own script averages over energy, so counts and shares are approximate.", "A shell's centre is the mean energy of the middle 80% of its filled states, over all its element's atoms, and its marks are the means around their 10% and 90% points. Its count includes its share of the bonds, so a formally empty shell has one too.", "Energies are from the Fermi level, and states are counted down to −12 eV, or −17 for Y 4d, Sn 5s and Sn 5p. A shell may have gaps between its marks, so its centre is a mean and needn't be a level. Weight in a distant band can pull a mark far out, and the centre too.", "Densities of states are of both spins, and are converged to about 5%, except beside narrow peaks and in dips. Those at the Fermi level are averaged over about 0.1 eV, so beside a steep edge they take in its tail.", "The rest of the states lies in shells that aren't named, such as most elements' outer s, or in no orbital, as between the atoms. Most metals' empty p shells aren't projected on, so their neighbours' counts and shares take in part of that weight.", "The d shell of Y is wide enough to take in part of the neighbours' states, so its weight in the filled states and at the Fermi level can be too high.", "These states are calculated without spin–orbit coupling, which would split Sn 5p."], "caution": "The crystal's structure or ground state is in some doubt; see the notes after the results.", "values": {"filled_shells": {"Y 4d": {"electrons_per_atom": 2.2, "centre_eV": -2.32, "lower_mark_eV": -5.1, "upper_mark_eV": -0.5}, "Ni 3d": {"electrons_per_atom": 8.9, "centre_eV": -1.74, "lower_mark_eV": -2.6, "upper_mark_eV": -0.8}, "Sn 5s": {"electrons_per_atom": 1.4, "centre_eV": -7.83, "lower_mark_eV": -8.7, "upper_mark_eV": -4.4}, "Sn 5p": {"electrons_per_atom": 3.0, "centre_eV": -2.75, "lower_mark_eV": -4.6, "upper_mark_eV": -0.6}}, "states_at_the_fermi_level_per_eV_per_atom": 0.52, "mean_states_per_eV_per_atom_in_ranges_from_the_fermi_level": {"−1.5 to 0 eV": 1.31, "−0.3 to 0 eV": 0.55, "0 to 0.3 eV": 0.65, "0 to 1.5 eV": 0.55}, "shares_at_the_fermi_level_percent": {"Y 4d": 41, "Ni 3d": 27, "Sn 5p": 14, "Sn 5s": 1, "the rest": 17}, "states_at_the_fermi_level_per_eV_per_atom_of_its_element": {"Y 4d": 0.53, "Ni 3d": 0.36, "Sn 5s": 0.028, "Sn 5p": 0.36}}, "structure": {"cell": {"a": 7.329, "c": 3.681}, "sites": [["Y", "4g", 0.1762, 0.6762, 0], ["Ni", "4h", 0.3818, 0.8818, 0.5], ["Sn", "2b", 0, 0, 0.5]], "relaxed_in": "r²SCAN", "starting_structure": "a calculated one from the Open Quantum Materials Database"}, "ground_state": {"method": "r²SCAN", "program": "our DFT code", "energy_above_hull_meV_per_atom": 37, "magnetic_order": "none"}, "notes_on_the_results": {"notes": ["Within 1.5 eV of the Fermi level the density of states, per eV and atom and averaged over about 0.1 eV, is highest (2.92) at −1.30 eV. It stays above half of that from −1.53 to −1.02 eV, which reaches beyond those 1.5 eV. Within 1.5 eV of the Fermi level it is lowest (0.36) at +1.15 eV.", "The remaining notes are on the crystal's structure and ground state.", "Another structure of this formula, one from the Materials Project in space group Immm, lies 18 meV per atom below the crystal."]}, "run_times": {"this_property": ["Our DFT code, r²SCAN single point with density of states (10 atoms, 250 k-points, 1,458-point k-mesh for the density of states): 13 s on 16 vCPUs (AMD EPYC)."]}}